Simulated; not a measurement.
{"formula": "Gd2W4O15", "space_group": "P2_1/c", "property": "infrared spectrum", "method": {"name": "r²SCAN, from the harmonic vibrations at Γ and the Born charges, with those charges from Berry phases, and with the electronic permittivity in HSE06", "program": "dft", "known_error": "In our tests of r²SCAN on 200 measured infrared and Raman lines of 41 crystals, half of the frequencies were within 1.6% and nine in ten within 7%, soft ones worst, but no intensity was compared with a measurement; none of those tests was on a magnet."}, "notes": ["In our tests HSE06's electronic permittivity was 5% below the measured one in MnO, and 7 to 25% below PBEsol+U's in four oxides.", "By symmetry, the optical modes are 30Ag + 30Bg, seen in Raman spectra alone; and 32Au + 31Bu, seen in infrared spectra alone.", "Only a few kinds of bond are examined in naming a mode's motion, so it may also stretch others.", "The lines are at their harmonic, transverse frequencies. Stability away from Γ wasn't calculated. Intensities are areas, averaged over directions and for a mole of the formula as it's written. A relative one has the largest as 100, and is null where symmetry forbids the line. Brackets give the direction of the field that is absorbed. Only the main shares of the kinetic energy are given.", "The values leave out spin–orbit coupling.", "The remaining notes are on the crystal's structure and ground state.", "In a wide-gap oxide of Ti, V, Nb, Ta, Mo or W, the gap in r²SCAN is typically 0 to 15% below the measured edge of absorption, by our tests.", "r²SCAN can choose the wrong magnetic order, or give one to a crystal that really has none."], "caution": "The crystal's structure or ground state is in some doubt; see the notes after the results.", "structure": {"cell": {"a": 6.79, "b": 9.753, "c": 10.765, "beta": 105.64}, "sites": [["Gd", "4e", 0.2893, 0.0239, 0.7234], ["W", "4e", 0.1137, 0.0971, 0.1534], ["W", "4e", 0.4172, 0.7456, 0.9887], ["O", "2a", 0, 0, 0], ["O", "4e", 0.0567, 0.03, 0.2919], ["O", "4e", 0.1104, 0.2227, 0.6469], ["O", "4e", 0.2463, 0.6336, 0.3862], ["O", "4e", 0.2833, 0.6546, 0.0824], ["O", "4e", 0.3749, 0.0584, 0.1783], ["O", "4e", 0.3789, 0.1664, 0.9031], ["O", "4e", 0.4837, 0.1296, 0.6049]], "relaxed_in": "r²SCAN", "starting_structure": "a calculated one from the Materials Project"}, "values": {"infrared_active_lines": 63, "strongest_line_cm-1": 807, "its_intensity_km_per_mol": 3261, "total_intensity_km_per_mol": 17061, "highest_polar_longitudinal_frequency_cm-1": 1013, "lines": [{"frequency_cm-1": 41, "symmetry": "Au (∥ b)", "relative_intensity": 0, "raman_active": false, "kinetic_energy": "W 58%, O 42%"}, {"frequency_cm-1": 49, "symmetry": "Bg", "relative_intensity": null, "raman_active": true, "kinetic_energy": "W 46%, Gd 32%, O 22%"}, {"frequency_cm-1": 53, "symmetry": "Au (∥ b)", "relative_intensity": 0, "raman_active": false, "kinetic_energy": "W 65%, O 24%", "motion": "shifts W₂O₇ groups"}, {"frequency_cm-1": 54, "symmetry": "Ag", "relative_intensity": null, "raman_active": true, "kinetic_energy": "W 60%, O 21%, Gd 19%"}, {"frequency_cm-1": 56, "symmetry": "Au (∥ b)", "relative_intensity": 0, "raman_active": false, "kinetic_energy": "W 51%, Gd 29%, O 20%"}, {"frequency_cm-1": 56, "symmetry": "Ag", "relative_intensity": null, "raman_active": true, "kinetic_energy": "W 63%, O 21%, Gd 15%", "motion": "shifts WO₄ groups"}, {"frequency_cm-1": 61, "symmetry": "Bu (⊥ b)", "relative_intensity": 0, "raman_active": false, "kinetic_energy": "W 48%, O 46%", "motion": "shifts WO₄ groups"}, {"frequency_cm-1": 69, "symmetry": "Bg", "relative_intensity": null, "raman_active": true, "kinetic_energy": "W 66%, O 33%", "motion": "shifts WO₄ groups"}, {"frequency_cm-1": 71, "symmetry": "Bu (⊥ b)", "relative_intensity": 0, "raman_active": false, "kinetic_energy": "W 58%, O 34%", "motion": "shifts W₂O₇ groups"}, {"frequency_cm-1": 75, "symmetry": "Bg", "relative_intensity": null, "raman_active": true, "kinetic_energy": "W 56%, Gd 23%, O 21%", "motion": "shifts WO₄ groups"}, {"frequency_cm-1": 77, "symmetry": "Ag", "relative_intensity": null, "raman_active": true, "kinetic_energy": "W 55%, Gd 28%, O 17%"}, {"frequency_cm-1": 84, "symmetry": "Bu (⊥ b)", "relative_intensity": 1, "raman_active": false, "kinetic_energy": "W 63%, O 29%", "motion": "shifts W₂O₇ groups"}, {"frequency_cm-1": 88, "symmetry": "Au (∥ b)", "relative_intensity": 0, "raman_active": false, "kinetic_energy": "W 61%, O 30%", "motion": "shifts WO₄ groups"}, {"frequency_cm-1": 88, "symmetry": "Ag", "relative_intensity": null, "raman_active": true, "kinetic_energy": "W 37%, O 33%, Gd 30%"}, {"frequency_cm-1": 93, "symmetry": "Bu (⊥ b)", "relative_intensity": 0, "raman_active": false, "kinetic_energy": "O 57%, W 35%"}, {"frequency_cm-1": 95, "symmetry": "Bg", "relative_intensity": null, "raman_active": true, "kinetic_energy": "W 41%, O 32%, Gd 27%"}, {"frequency_cm-1": 97, "symmetry": "Ag", "relative_intensity": null, "raman_active": true, "kinetic_energy": "W 62%, O 33%"}, {"frequency_cm-1": 97, "symmetry": "Au (∥ b)", "relative_intensity": 0, "raman_active": false, "kinetic_energy": "O 40%, W 34%, Gd 26%"}, {"frequency_cm-1": 104, "symmetry": "Bg", "relative_intensity": null, "raman_active": true, "kinetic_energy": "W 62%, O 36%"}, {"frequency_cm-1": 109, "symmetry": "Bu (⊥ b)", "relative_intensity": 1, "raman_active": false, "kinetic_energy": "W 49%, O 38%"}, {"frequency_cm-1": 111, "symmetry": "Au (∥ b)", "relative_intensity": 0, "raman_active": false, "kinetic_energy": "W 56%, O 25%, Gd 19%"}, {"frequency_cm-1": 114, "symmetry": "Ag", "relative_intensity": null, "raman_active": true, "kinetic_energy": "O 50%, Gd 42%"}, {"frequency_cm-1": 120, "symmetry": "Ag", "relative_intensity": null, "raman_active": true, "kinetic_energy": "W 49%, O 33%, Gd 18%"}, {"frequency_cm-1": 127, "symmetry": "Bg", "relative_intensity": null, "raman_active": true, "kinetic_energy": "W 48%, O 39%"}, {"frequency_cm-1": 130, "symmetry": "Bu (⊥ b)", "relative_intensity": 0, "raman_active": false, "kinetic_energy": "O 41%, Gd 36%, W 22%"}, {"frequency_cm-1": 131, "symmetry": "Au (∥ b)", "relative_intensity": 3, "raman_active": false, "kinetic_energy": "O 49%, Gd 37%"}, {"frequency_cm-1": 133, "symmetry": "Bg", "relative_intensity": null, "raman_active": true, "kinetic_energy": "Gd 56%, O 29%, W 15%"}, {"frequency_cm-1": 136, "symmetry": "Bg", "relative_intensity": null, "raman_active": true, "kinetic_energy": "O 68%, Gd 22%"}, {"frequency_cm-1": 137, "symmetry": "Bu (⊥ b)", "relative_intensity": 2, "raman_active": false, "kinetic_energy": "O 44%, Gd 35%, W 21%"}, {"frequency_cm-1": 139, "symmetry": "Au (∥ b)", "relative_intensity": 0, "raman_active": false, "kinetic_energy": "O 72%, Gd 18%", "motion": "bends W₂O₇ groups"}, {"frequency_cm-1": 141, "symmetry": "Bg", "relative_intensity": null, "raman_active": true, "kinetic_energy": "O 66%, W 19%, Gd 16%", "motion": "turns WO₄ groups"}, {"frequency_cm-1": 146, "symmetry": "Ag", "relative_intensity": null, "raman_active": true, "kinetic_energy": "Gd 57%, W 22%, O 21%"}, {"frequency_cm-1": 148, "symmetry": "Au (∥ b)", "relative_intensity": 3, "raman_active": false, "kinetic_energy": "O 52%, Gd 33%"}, {"frequency_cm-1": 152, "symmetry": "Bu (⊥ b)", "relative_intensity": 0, "raman_active": false, "kinetic_energy": "O 71%"}, {"frequency_cm-1": 152, "symmetry": "Ag", "relative_intensity": null, "raman_active": true, "kinetic_energy": "O 44%, Gd 41%, W 16%"}, {"frequency_cm-1": 155, "symmetry": "Au (∥ b)", "relative_intensity": 8, "raman_active": false, "kinetic_energy": "Gd 58%, W 27%"}, {"frequency_cm-1": 163, "symmetry": "Bu (⊥ b)", "relative_intensity": 10, "raman_active": false, "kinetic_energy": "Gd 57%, W 22%, O 22%"}, {"frequency_cm-1": 166, "symmetry": "Bg", "relative_intensity": null, "raman_active": true, "kinetic_energy": "Gd 62%, W 20%, O 19%"}, {"frequency_cm-1": 168, "symmetry": "Bu (⊥ b)", "relative_intensity": 6, "raman_active": false, "kinetic_energy": "O 60%, Gd 29%"}, {"frequency_cm-1": 174, "symmetry": "Ag", "relative_intensity": null, "raman_active": true, "kinetic_energy": "O 80%"}, {"frequency_cm-1": 182, "symmetry": "Au (∥ b)", "relative_intensity": 0, "raman_active": false, "kinetic_energy": "O 70%, Gd 17%"}, {"frequency_cm-1": 191, "symmetry": "Bg", "relative_intensity": null, "raman_active": true, "kinetic_energy": "O 72%, W 16%"}, {"frequency_cm-1": 195, "symmetry": "Ag", "relative_intensity": null, "raman_active": true, "kinetic_energy": "O 87%", "motion": "turns WO₄ groups"}, {"frequency_cm-1": 200, "symmetry": "Bu (⊥ b)", "relative_intensity": 0, "raman_active": false, "kinetic_energy": "O 80%", "motion": "bends W₂O₇ groups"}, {"frequency_cm-1": 201, "symmetry": "Ag", "relative_intensity": null, "raman_active": true, "kinetic_energy": "O 50%, W 48%"}, {"frequency_cm-1": 204, "symmetry": "Au (∥ b)", "relative_intensity": 0, "raman_active": false, "kinetic_energy": "O 95%", "motion": "bends W₂O₇ groups"}, {"frequency_cm-1": 207, "symmetry": "Bg", "relative_intensity": null, "raman_active": true, "kinetic_energy": "O 59%, W 38%"}, {"frequency_cm-1": 209, "symmetry": "Au (∥ b)", "relative_intensity": 0, "raman_active": false, "kinetic_energy": "O 92%", "motion": "bends W₂O₇ groups"}, {"frequency_cm-1": 223, "symmetry": "Ag", "relative_intensity": null, "raman_active": true, "kinetic_energy": "O 68%, Gd 16%, W 15%"}, {"frequency_cm-1": 227, "symmetry": "Bg", "relative_intensity": null, "raman_active": true, "kinetic_energy": "O 74%, Gd 16%"}, {"frequency_cm-1": 228, "symmetry": "Bu (⊥ b)", "relative_intensity": 4, "raman_active": false, "kinetic_energy": "O 88%", "motion": "bends W₂O₇ groups"}, {"frequency_cm-1": 234, "symmetry": "Bu (⊥ b)", "relative_intensity": 0, "raman_active": false, "kinetic_energy": "O 84%", "motion": "turns WO₄ groups"}, {"frequency_cm-1": 241, "symmetry": "Au (∥ b)", "relative_intensity": 0, "raman_active": false, "kinetic_energy": "O 83%"}, {"frequency_cm-1": 242, "symmetry": "Ag", "relative_intensity": null, "raman_active": true, "kinetic_energy": "O 86%", "motion": "bends W₂O₇ groups"}, {"frequency_cm-1": 243, "symmetry": "Bg", "relative_intensity": null, "raman_active": true, "kinetic_energy": "O 71%, W 24%"}, {"frequency_cm-1": 266, "symmetry": "Au (∥ b)", "relative_intensity": 0, "raman_active": false, "kinetic_energy": "O 91%", "motion": "bends WO₄ groups"}, {"frequency_cm-1": 267, "symmetry": "Ag", "relative_intensity": null, "raman_active": true, "kinetic_energy": "O 86%", "motion": "bends W₂O₇ groups"}, {"frequency_cm-1": 271, "symmetry": "Bu (⊥ b)", "relative_intensity": 14, "raman_active": false, "kinetic_energy": "O 92%"}, {"frequency_cm-1": 276, "symmetry": "Bg", "relative_intensity": null, "raman_active": true, "kinetic_energy": "O 84%"}, {"frequency_cm-1": 277, "symmetry": "Bu (⊥ b)", "relative_intensity": 4, "raman_active": false, "kinetic_energy": "O 91%"}, {"frequency_cm-1": 284, "symmetry": "Ag", "relative_intensity": null, "raman_active": true, "kinetic_energy": "O 85%"}, {"frequency_cm-1": 284, "symmetry": "Au (∥ b)", "relative_intensity": 0, "raman_active": false, "kinetic_energy": "O 95%"}, {"frequency_cm-1": 296, "symmetry": "Au (∥ b)", "relative_intensity": 0, "raman_active": false, "kinetic_energy": "O 88%", "motion": "bends W₂O₇ groups"}, {"frequency_cm-1": 297, "symmetry": "Bg", "relative_intensity": null, "raman_active": true, "kinetic_energy": "O 90%"}, {"frequency_cm-1": 299, "symmetry": "Bu (⊥ b)", "relative_intensity": 10, "raman_active": false, "kinetic_energy": "O 90%", "motion": "bends W₂O₇ groups"}, {"frequency_cm-1": 309, "symmetry": "Au (∥ b)", "relative_intensity": 6, "raman_active": false, "kinetic_energy": "O 91%", "motion": "bends WO₄ groups"}, {"frequency_cm-1": 309, "symmetry": "Ag", "relative_intensity": null, "raman_active": true, "kinetic_energy": "O 81%, W 18%", "motion": "bends WO₄ groups"}, {"frequency_cm-1": 316, "symmetry": "Bu (⊥ b)", "relative_intensity": 0, "raman_active": false, "kinetic_energy": "O 91%", "motion": "bends WO₄ groups"}, {"frequency_cm-1": 317, "symmetry": "Bg", "relative_intensity": null, "raman_active": true, "kinetic_energy": "O 93%", "motion": "bends WO₄ groups"}, {"frequency_cm-1": 317, "symmetry": "Au (∥ b)", "relative_intensity": 4, "raman_active": false, "kinetic_energy": "O 90%", "motion": "bends WO₄ groups"}, {"frequency_cm-1": 322, "symmetry": "Ag", "relative_intensity": null, "raman_active": true, "kinetic_energy": "O 96%", "motion": "bends WO₄ groups"}, {"frequency_cm-1": 330, "symmetry": "Bg", "relative_intensity": null, "raman_active": true, "kinetic_energy": "O 94%", "motion": "bends WO₄ groups"}, {"frequency_cm-1": 331, "symmetry": "Au (∥ b)", "relative_intensity": 0, "raman_active": false, "kinetic_energy": "O 91%"}, {"frequency_cm-1": 334, "symmetry": "Bg", "relative_intensity": null, "raman_active": true, "kinetic_energy": "O 93%", "motion": "bends WO₄ groups"}, {"frequency_cm-1": 336, "symmetry": "Bu (⊥ b)", "relative_intensity": 4, "raman_active": false, "kinetic_energy": "O 86%", "motion": "bends WO₄ groups"}, {"frequency_cm-1": 338, "symmetry": "Ag", "relative_intensity": null, "raman_active": true, "kinetic_energy": "O 92%", "motion": "bends WO₄ groups"}, {"frequency_cm-1": 342, "symmetry": "Bu (⊥ b)", "relative_intensity": 5, "raman_active": false, "kinetic_energy": "O 91%"}, {"frequency_cm-1": 347, "symmetry": "Au (∥ b)", "relative_intensity": 0, "raman_active": false, "kinetic_energy": "O 98%", "motion": "bends WO₄ groups"}, {"frequency_cm-1": 348, "symmetry": "Bu (⊥ b)", "relative_intensity": 0, "raman_active": false, "kinetic_energy": "O 96%", "motion": "bends WO₄ groups"}, {"frequency_cm-1": 351, "symmetry": "Bg", "relative_intensity": null, "raman_active": true, "kinetic_energy": "O 83%, W 17%"}, {"frequency_cm-1": 355, "symmetry": "Ag", "relative_intensity": null, "raman_active": true, "kinetic_energy": "O 97%", "motion": "bends WO₄ groups"}, {"frequency_cm-1": 360, "symmetry": "Ag", "relative_intensity": null, "raman_active": true, "kinetic_energy": "O 85%"}, {"frequency_cm-1": 368, "symmetry": "Bg", "relative_intensity": null, "raman_active": true, "kinetic_energy": "O 92%", "motion": "bends WO₄ groups"}, {"frequency_cm-1": 383, "symmetry": "Bu (⊥ b)", "relative_intensity": 1, "raman_active": false, "kinetic_energy": "O 99%", "motion": "bends W₂O₇ groups"}, {"frequency_cm-1": 387, "symmetry": "Au (∥ b)", "relative_intensity": 0, "raman_active": false, "kinetic_energy": "O 98%", "motion": "bends W₂O₇ groups"}, {"frequency_cm-1": 394, "symmetry": "Au (∥ b)", "relative_intensity": 0, "raman_active": false, "kinetic_energy": "O 96%", "motion": "bends W₂O₇ groups"}, {"frequency_cm-1": 394, "symmetry": "Ag", "relative_intensity": null, "raman_active": true, "kinetic_energy": "O 92%", "motion": "bends W₂O₇ groups"}, {"frequency_cm-1": 396, "symmetry": "Bu (⊥ b)", "relative_intensity": 7, "raman_active": false, "kinetic_energy": "O 96%", "motion": "bends W₂O₇ groups"}, {"frequency_cm-1": 404, "symmetry": "Bg", "relative_intensity": null, "raman_active": true, "kinetic_energy": "O 97%", "motion": "bends W₂O₇ groups"}, {"frequency_cm-1": 409, "symmetry": "Bg", "relative_intensity": null, "raman_active": true, "kinetic_energy": "O 91%", "motion": "bends W₂O₇ groups"}, {"frequency_cm-1": 410, "symmetry": "Ag", "relative_intensity": null, "raman_active": true, "kinetic_energy": "O 99%", "motion": "bends W₂O₇ groups"}, {"frequency_cm-1": 412, "symmetry": "Bu (⊥ b)", "relative_intensity": 2, "raman_active": false, "kinetic_energy": "O 98%"}, {"frequency_cm-1": 416, "symmetry": "Au (∥ b)", "relative_intensity": 0, "raman_active": false, "kinetic_energy": "O 98%"}, {"frequency_cm-1": 782, "symmetry": "Ag", "relative_intensity": null, "raman_active": true, "kinetic_energy": "O 89%", "motion": "stretches W–O antisymmetrically"}, {"frequency_cm-1": 784, "symmetry": "Au (∥ b)", "relative_intensity": 62, "raman_active": false, "kinetic_energy": "O 90%", "motion": "stretches W–O antisymmetrically"}, {"frequency_cm-1": 789, "symmetry": "Bu (⊥ b)", "relative_intensity": 6, "raman_active": false, "kinetic_energy": "O 90%", "motion": "stretches W–O antisymmetrically"}, {"frequency_cm-1": 792, "symmetry": "Bg", "relative_intensity": null, "raman_active": true, "kinetic_energy": "O 89%", "motion": "stretches W–O antisymmetrically"}, {"frequency_cm-1": 807, "symmetry": "Bu (⊥ b)", "relative_intensity": 100, "raman_active": false, "kinetic_energy": "O 91%", "motion": "stretches W–O"}, {"frequency_cm-1": 813, "symmetry": "Au (∥ b)", "relative_intensity": 2, "raman_active": false, "kinetic_energy": "O 91%", "motion": "stretches W–O antisymmetrically"}, {"frequency_cm-1": 822, "symmetry": "Ag", "relative_intensity": null, "raman_active": true, "kinetic_energy": "O 88%", "motion": "stretches W–O antisymmetrically"}, {"frequency_cm-1": 828, "symmetry": "Au (∥ b)", "relative_intensity": 0, "raman_active": false, "kinetic_energy": "O 89%", "motion": "stretches W–O antisymmetrically"}, {"frequency_cm-1": 836, "symmetry": "Au (∥ b)", "relative_intensity": 65, "raman_active": false, "kinetic_energy": "O 88%", "motion": "stretches W–O antisymmetrically"}, {"frequency_cm-1": 838, "symmetry": "Bg", "relative_intensity": null, "raman_active": true, "kinetic_energy": "O 90%", "motion": "stretches W–O antisymmetrically"}, {"frequency_cm-1": 839, "symmetry": "Ag", "relative_intensity": null, "raman_active": true, "kinetic_energy": "O 88%", "motion": "stretches W–O antisymmetrically"}, {"frequency_cm-1": 841, "symmetry": "Bu (⊥ b)", "relative_intensity": 37, "raman_active": false, "kinetic_energy": "O 90%", "motion": "stretches W–O antisymmetrically"}, {"frequency_cm-1": 844, "symmetry": "Bu (⊥ b)", "relative_intensity": 36, "raman_active": false, "kinetic_energy": "O 89%", "motion": "stretches W–O antisymmetrically"}, {"frequency_cm-1": 846, "symmetry": "Bg", "relative_intensity": null, "raman_active": true, "kinetic_energy": "O 89%", "motion": "stretches W–O antisymmetrically"}, {"frequency_cm-1": 849, "symmetry": "Ag", "relative_intensity": null, "raman_active": true, "kinetic_energy": "O 89%", "motion": "stretches W–O antisymmetrically"}, {"frequency_cm-1": 852, "symmetry": "Bg", "relative_intensity": null, "raman_active": true, "kinetic_energy": "O 89%", "motion": "stretches W–O antisymmetrically"}, {"frequency_cm-1": 854, "symmetry": "Bu (⊥ b)", "relative_intensity": 57, "raman_active": false, "kinetic_energy": "O 89%", "motion": "stretches W–O antisymmetrically"}, {"frequency_cm-1": 855, "symmetry": "Ag", "relative_intensity": null, "raman_active": true, "kinetic_energy": "O 90%", "motion": "stretches W–O antisymmetrically"}, {"frequency_cm-1": 856, "symmetry": "Au (∥ b)", "relative_intensity": 22, "raman_active": false, "kinetic_energy": "O 90%", "motion": "stretches W–O antisymmetrically"}, {"frequency_cm-1": 937, "symmetry": "Bu (⊥ b)", "relative_intensity": 19, "raman_active": false, "kinetic_energy": "O 92%", "motion": "stretches W–O antisymmetrically"}, {"frequency_cm-1": 953, "symmetry": "Au (∥ b)", "relative_intensity": 8, "raman_active": false, "kinetic_energy": "O 91%", "motion": "stretches W–O antisymmetrically"}, {"frequency_cm-1": 953, "symmetry": "Bg", "relative_intensity": null, "raman_active": true, "kinetic_energy": "O 93%", "motion": "stretches W–O"}, {"frequency_cm-1": 975, "symmetry": "Bg", "relative_intensity": null, "raman_active": true, "kinetic_energy": "O 97%", "motion": "stretches W–O symmetrically"}, {"frequency_cm-1": 978, "symmetry": "Ag", "relative_intensity": null, "raman_active": true, "kinetic_energy": "O 98%", "motion": "stretches W–O symmetrically"}, {"frequency_cm-1": 985, "symmetry": "Bu (⊥ b)", "relative_intensity": 5, "raman_active": false, "kinetic_energy": "O 99%", "motion": "stretches W–O symmetrically"}, {"frequency_cm-1": 986, "symmetry": "Au (∥ b)", "relative_intensity": 0, "raman_active": false, "kinetic_energy": "O 99%", "motion": "stretches W–O symmetrically"}, {"frequency_cm-1": 993, "symmetry": "Ag", "relative_intensity": null, "raman_active": true, "kinetic_energy": "O 99%", "motion": "stretches W–O symmetrically"}, {"frequency_cm-1": 993, "symmetry": "Bg", "relative_intensity": null, "raman_active": true, "kinetic_energy": "O 97%", "motion": "stretches W–O"}, {"frequency_cm-1": 1007, "symmetry": "Bu (⊥ b)", "relative_intensity": 2, "raman_active": false, "kinetic_energy": "O 100%", "motion": "stretches W–O"}, {"frequency_cm-1": 1008, "symmetry": "Au (∥ b)", "relative_intensity": 0, "raman_active": false, "kinetic_energy": "O 100%", "motion": "stretches W–O"}]}, "ground_state": {"method": "r²SCAN", "program": "dft", "energy_above_hull_meV_per_atom": 24, "magnetic_order": "antiferromagnetic", "kind_of_order_is_decided_in_this_method": false}, "notes_on_the_results": {"notes": ["The Born charges, as means over directions and each element's atoms, are 4.87 for Gd, 4.43 for W and −1.83 for O. A line's dipole needn't follow from the mean Born charges, since their principal values run from 3.62 to 5.67 for W and from −5.29 to −0.33 for O.", "The remaining notes are on the crystal's structure and ground state.", "The magnetic order is undecided, since the lowest states are too close to rank with confidence."]}, "run_times": {"this_property": ["r²SCAN finite-difference Γ-point phonons with their ground state (42 atoms, 16 k-points, spin-polarised): 51 min on 16 vCPUs (Intel Xeon 6975P-C).", "r²SCAN single point with Berry-phase polarisation, 25 runs (42 atoms, 36 k-points, spin-polarised): 2.1 to 15 min each on 4 vCPUs, summing to 2.0 h.", "r²SCAN single point with Berry-phase polarisation, 35 runs (42 atoms, 36 k-points, spin-polarised): 48 s to 2.7 min each on 16 vCPUs, summing to 42 min.", "r²SCAN single point with Berry-phase polarisation, 4 runs (42 atoms, 36 k-points, spin-polarised): 5 to 6 s each on one H100 GPU, summing to 21 s.", "HSE06 single point (42 atoms, 4 k-points, spin-polarised): 79 s on 16 vCPUs (Intel Xeon 6975P-C).", "HSE06 DFPT permittivity and Born charges with their ground state (42 atoms, 4 k-points, further k-points of its own for the field's response, spin-polarised): 7.8 min on 32 vCPUs (AMD EPYC).", "Together these used 37 vCPU-hours and 21 s of an H100."]}}